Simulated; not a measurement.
{"formula": "PdZrTe2", "space_group": "P2_1/c", "property": "plasma frequency and Fermi velocity", "method": {"name": "r²SCAN+rVV10", "program": "The DFT code and BoltzTraP2 26.3.1", "known_error": "In our tests on 28 metals, its plasma frequencies missed the measured ones by 13% in the median and were mostly too high, most of all in the magnets Fe and FeSn, at 1.7 and 2.6 times the measured."}, "notes": ["BoltzTraP2 interpolated the bands from 2720 irreducible k-points. The sums over the Fermi surface are at 300 K, without spin–orbit coupling. The plasma frequency is Drude's, unscreened. All electrons are taken to have one mean free path λ, which isn't calculated. Correlations that make electrons heavier are left out."], "caution": "Some of these results are doubtful; see the notes after them.", "values": {"plasma_frequency_eV": 0.59, "rms_fermi_velocity_1e5_m_per_s": 1.79, "resistivity_times_mean_free_path_1e-16_ohm_m2": 270, "lowest_plasma_frequency_eV": 0.57, "highest_plasma_frequency_eV": 0.62, "resistivity_times_mean_free_path_along_best_axis_1e-16_ohm_m2": 247, "resistivity_times_mean_free_path_along_worst_axis_1e-16_ohm_m2": 312}, "structure": {"cell": {"a": 8.319, "b": 6.876, "c": 8.519, "beta": 117.49}, "sites": [["Pd", "4e", 0.1118, 0.1559, 0.0627], ["Zr", "4e", 0.0287, 0.5309, 0.8113], ["Te", "4e", 0.2283, 0.7379, 0.1574], ["Te", "4e", 0.3181, 0.2486, 0.9034]], "relaxed_in": "r²SCAN+rVV10", "starting_structure": "a calculated one from the Alexandria database"}, "ground_state": {"method": "r²SCAN+rVV10", "program": "dft", "energy_above_hull_meV_per_atom": 23, "magnetic_order": "none"}, "notes_on_the_results": {"notes": ["The plasma frequency is 0.62 eV at 3° from the normal to the ab plane, 0.58 at 3° from a and 0.57 along b, with a root mean square of 0.59. On their own k-mesh, these sums have 0.11 states per eV and atom at the Fermi level.", "The resistivity times λ is 247 × 10⁻¹⁶ Ω m² at 14° from the normal to the ab plane, 260 along b and 312 at 14° from a, with a harmonic mean of 270.", "In this method it has few carriers, whose number rests on a slight overlap of the bands, so these figures are only rough.", "The remaining notes are on the crystal's structure and ground state.", "Another structure of this formula, one built by analogy with a form of PdThTe₂, in space group P3m1, lies 23 meV per atom below the crystal.", "The ground state's bands, in r²SCAN+rVV10, touch or overlap only slightly, and that functional can close a real gap."]}, "run_times": {"this_property": ["r²SCAN+rVV10 single point with band energies, 12 runs (16 atoms, 120 k-points): from 22 s (bands at 65 k-points) to 3.4 min (bands at 907 k-points) on 16 vCPUs (Intel Xeon), summing to 19 min.", "BoltzTraP2, band interpolation and Boltzmann transport, 5 runs (16 atoms, 5 bands): from 2 s (65 irreducible k-points) to 30 s (2,720 irreducible k-points) on 4 vCPUs, summing to 45 s.", "Together these used 5.2 vCPU-hours."]}}